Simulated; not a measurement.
{"formula": "CaY3Pt4", "space_group": "Pm", "property": "relaxed structure and formation energy", "method": {"name": "r²SCAN", "program": "our DFT code", "known_error": "On alloys and other crystals with few anions or none in our tests, it missed measured formation enthalpies by 0.05 eV per atom and volumes by 1.5% on average. Its competing phases and elements may have used any of our builds. Put on one zero, their energies agreed within 0.13 meV per atom in nine of ten, but about one magnetic run in fifty ended in another state."}, "notes": ["A learned potential took the relaxation's first steps, and DFT finished it. No distortion of lower symmetry was looked for, except any that an order of spins or orbitals brings, so the crystal may be unstable against one.", "The values with spin–orbit coupling rest on a further run, with no atom moved. All the others leave it out. In our tests on six compounds, our DFT code and VASP differed by 0.01 eV per atom on average in the coupling's effect on the formation energy.", "The hull is built from a list of measured and predicted phases of these elements, in the same method. Most of those were relaxed by a learned potential and then loosely by DFT, which in a few left the potential's cell as it was.", "In our tests the cohesive energies of 22 transition metals missed by 0.4 eV per atom on average, and a compound carries its elements' errors in proportion.", "The states at the Fermi level are averaged over about 0.1 eV.", "A label such as Y1 counts that element's sites, in the structure's order.", "The formation energy is relative to fcc Ca, hcp Y (ferromagnetic in r²SCAN, unlike the real metal; the moments lower that metal by about 40 meV per Y atom) and fcc Pt.", "Our list of phases has no other structure of this formula, so none was compared."], "values": {"formation_energy_eV_per_atom": -1.256, "energy_above_hull_meV_per_atom": 6, "cohesive_energy_eV_per_atom": 5.9, "band_gap_eV": 0.0, "states_at_fermi_level_per_eV_per_atom": 0.51, "unenhanced_sommerfeld_coefficient_mJ_per_K2_per_mol_of_atoms": 1.2, "density_g_per_cm3": 10.14, "volume_Å3_per_atom": 22.25, "magnetic_order": "none", "formation_energy_with_spin_orbit_eV_per_atom": -1.213, "band_gap_with_spin_orbit_eV": 0.0, "states_at_fermi_level_with_spin_orbit_per_eV_per_atom": 0.52, "dimensions_of_bonding": 3, "is_polar": true, "nearest_neighbours_Å": {"Pt–Pt": 2.83, "Y–Pt": 2.87, "Ca–Pt": 2.93}, "neighbours": {"Ca": "7 Pt at 2.93 to 3.12 Å", "Y1 and Y3": "7 Pt at 2.87 to 3.07 Å", "Y2": "7 Pt at 2.95 to 3.09 Å", "Pt1, Pt3 and Pt4": "2 Pt at 2.83 to 2.86 Å, 2 Ca at 2.93 to 3.05 Å and 5 Y at 2.90 to 3.09 Å", "Pt2": "2 Pt at 2.86 Å, 6 Y at 2.87 to 3.07 Å and 1 Ca at 3.12 Å"}, "shortest_distances_of_other_pairs_Å": {"Ca–Y": 3.68, "Y–Y": 3.7}, "lowest_mixture_of_other_formulas": [{"formula": "YPt", "space_group": "Pnma", "share_of_atoms": 0.5, "formation_energy_eV_per_atom": -1.351, "structure_is_from": "the Materials Project"}, {"formula": "CaYPt2", "space_group": "Pmn2_1", "share_of_atoms": 0.5, "formation_energy_eV_per_atom": -1.172, "structure_is_by_analogy": true}], "energy_above_that_mixture_meV_per_atom": 6}, "structure": {"cell": {"a": 5.622, "b": 4.408, "c": 7.184, "beta": 90.67}, "sites": [["Ca", "1a", 0, 0, 0], ["Y", "1a", 0.2238, 0, 0.4989], ["Y", "1b", 0.4973, 0.5, 0.137], ["Y", "1b", 0.7238, 0.5, 0.639], ["Pt", "1a", 0.509, 0, 0.8585], ["Pt", "1a", 0.703, 0, 0.364], ["Pt", "1b", 0.0122, 0.5, 0.2879], ["Pt", "1b", 0.2156, 0.5, 0.7652]], "relaxed_in": "r²SCAN", "before_relaxation": {"source": "a guess, made by putting other elements into another crystal's structure, and relaxing or resizing it with learned potentials", "space_group": "Pm", "cell": {"a": 5.597, "b": 4.428, "c": 7.173, "beta": 90.62}, "sites": [["Ca", "1a", 0, 0, 0], ["Y", "1a", 0.2162, 0, 0.4992], ["Y", "1b", 0.4975, 0.5, 0.1308], ["Y", "1b", 0.7167, 0.5, 0.6329], ["Pt", "1a", 0.5096, 0, 0.855], ["Pt", "1a", 0.695, 0, 0.3603], ["Pt", "1b", 0.0111, 0.5, 0.285], ["Pt", "1b", 0.2075, 0.5, 0.7647]]}}, "notes_on_the_results": {"notes": ["The relaxed crystal is itself among the listed phases, one built by analogy with a form of GdY₃Pt₄.", "No lower state came from starting with parallel or opposed spins."]}, "run_times": {"relaxation_and_ground_state": ["The learned potential PET-MAD, first guess at the structure, which DFT may not use (8 atoms): 10 s on 4 vCPUs (AMD EPYC).", "Our DFT code, r²SCAN single point, 10 runs (8 atoms): from 17 s (192 k-points, light settings) to 34 s (180 k-points, spin-polarised, light settings) on 4 vCPUs (AMD EPYC), summing to 4.3 min.", "Our DFT code, r²SCAN single point, 3 runs: from 16 s (8 atoms, 480 k-points) to 23 s (16 atoms, 96 k-points, spin-polarised, light settings) on 16 vCPUs (AMD EPYC), summing to 58 s.", "Our DFT code, r²SCAN relaxation (8 atoms, 224 k-points, 5 steps): 16 s on 16 vCPUs (AMD EPYC).", "Our DFT code, r²SCAN single point with band energies (8 atoms, 240 k-points, bands at 356 k-points): 17 s on 16 vCPUs (AMD EPYC).", "Our DFT code, r²SCAN single point with density of states (8 atoms, 96 k-points, 768-point k-mesh for the density of states): 14 s on 16 vCPUs (AMD EPYC).", "Our DFT code, r²SCAN+SOC single point with density of states (8 atoms, 96 k-points, 768-point k-mesh for the density of states): 46 s on 16 vCPUs (AMD EPYC).", "Together these used 58 vCPU-minutes."]}}